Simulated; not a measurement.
{"formula": "K2PtBr4", "space_group": "P4/mmm", "property": "Seebeck coefficient against doping and temperature", "of": {"carriers": "holes"}, "method": {"name": "Boltzmann equation at a constant relaxation time, on r²SCAN's bands with spin–orbit coupling and without rVV10", "program": "The DFT code and BoltzTraP2 26.3.1", "known_error": "In our only tests with gaps over 1 eV in r²SCAN, on three oxides and TiCoSb, whose gaps reach 2.2 eV, it fell short of all 14 measured coefficients, typically by a third."}, "notes": ["BoltzTraP2 interpolated the bands from 107 k-points that symmetry leaves distinct, and misses further points near the edges by about 1 meV.", "Each mass is that of one parabolic band with as many holes and the same conductivity or Seebeck coefficient.", "The values without an axis are for grains of all orientations side by side.", "While one sign of carrier conducts, the coefficient depends on how the relaxation time changes with energy, and not on its length. The second set of values has scattering in proportion to the density of states, which in doped crystals missed measurements by more, nearly always falling short, and sometimes had the wrong sign.", "Doping only moves the Fermi level in the static crystal's bands, which is crude at 10²¹ per cm³. Phonon drag and polarons are left out, and whether the crystal can be so doped or so heated isn't calculated.", "The remaining notes are on the crystal's structure and ground state.", "In our tests on compounds of Rh, Ir, Pd, Pt or Au with oxygen or a halogen, the gap in r²SCAN+rVV10 was typically 30 to 50% narrower than HSE06's, which may itself be too wide.", "With spin–orbit coupling a gap in r²SCAN+rVV10 is usually too narrow, so it needn't be nearer the real one than the gap without."], "caution": "Some of these results are doubtful; see the notes after them.", "structure": {"cell": {"a": 7.329, "c": 4.235}, "sites": [["K", "2e", 0, 0.5, 0.5], ["Pt", "1a", 0, 0, 0], ["Br", "4j", 0.2364, 0.2364, 0]], "relaxed_in": "r²SCAN+rVV10", "starting_structure": "a calculated one from the Materials Project"}, "values": {"net_doping_per_cm3": [1e+18, 1e+19, 1e+20, 1e+21], "seebeck_coefficient_microvolt_per_K": {"300 K": [664, 466, 276, 128], "600 K": [763, 564, 367, 177], "900 K": [752, 592, 394, 195]}, "seebeck_coefficient_with_scattering_by_density_of_states_microvolt_per_K": {"300 K": [578, 380, 190, 54], "600 K": [694, 496, 300, 126], "900 K": [511, 546, 351, 160]}, "seebeck_coefficient_by_axis_microvolt_per_K": {"a": {"300 K": [621, 423, 229, 52], "600 K": [700, 502, 304, 111], "900 K": [568, 544, 347, 151]}, "c": {"300 K": [693, 496, 306, 155], "600 K": [784, 586, 388, 192], "900 K": [801, 604, 406, 204]}}, "conductivity_over_relaxation_time_1e18_per_ohm_m_s": {"300 K": [0.0067, 0.067, 0.65, 5.1], "600 K": [0.0046, 0.046, 0.45, 4.0], "900 K": [0.0035, 0.034, 0.34, 3.1]}, "conductivity_over_relaxation_time_by_axis_1e18_per_ohm_m_s": {"a": {"300 K": [0.0041, 0.041, 0.38, 2.0], "600 K": [0.0018, 0.018, 0.17, 1.2], "900 K": [0.0011, 0.01, 0.098, 0.78]}, "c": {"300 K": [0.012, 0.12, 1.2, 11], "600 K": [0.01, 0.1, 1.0, 9.7], "900 K": [0.0083, 0.082, 0.82, 7.7]}}, "undoped_seebeck_coefficient_microvolt_per_K": {"900 K": -732}, "undoped_seebeck_coefficient_with_scattering_by_density_of_states_microvolt_per_K": {"900 K": -836}, "undoped_seebeck_coefficient_by_axis_microvolt_per_K": {"a": {"900 K": -883}, "c": {"900 K": 542}}, "undoped_conductivity_over_relaxation_time_1e18_per_ohm_m_s": {"900 K": 0.0017}, "undoped_conductivity_over_relaxation_time_by_axis_1e18_per_ohm_m_s": {"a": {"900 K": 0.0022}, "c": {"900 K": 0.00053}}, "undoped_carriers_of_each_sign_per_cm3": {"900 K": 4.6e+16}, "fermi_level_below_the_valence_band_top_eV": {"300 K": [-0.13, -0.07, -0.01, 0.07], "600 K": [-0.34, -0.22, -0.1, 0.03], "900 K": [-0.57, -0.39, -0.21, -0.02]}, "conductivity_mass_in_electron_masses": {"300 K": [4.2, 4.2, 4.4, 5.6], "600 K": [6.1, 6.1, 6.2, 7.0], "900 K": [8.2, 8.2, 8.3, 9.1]}, "seebeck_mass_in_electron_masses": {"300 K": [3.8, 3.8, 3.9, 4.9], "600 K": [4.0, 4.0, 4.0, 3.9], "900 K": [3.3, 3.3, 3.3, 3.1]}, "highest_power_factor_over_relaxation_time_1e10_W_per_m_K2_s": {"300 K": 8.2, "600 K": 13, "900 K": 12}, "doping_at_that_power_factor_per_cm3": {"300 K": 1e+21, "600 K": 9e+20, "900 K": 1e+21}, "seebeck_coefficient_at_that_power_factor_microvolt_per_K": {"300 K": 128, "600 K": 183, "900 K": 195}, "gap_of_these_bands_eV": 1.44}, "ground_state": {"method": "r²SCAN+rVV10", "program": "dft", "energy_above_hull_meV_per_atom": 36, "magnetic_order": "none"}, "notes_on_the_results": {"notes": ["The undoped crystal's own electrons and holes change the coefficient by 10 μV/K or more up to 10¹⁸ per cm³ at 900 K, and the second set's often at heavier doping and lower temperature too. Those values hang on the gap, and on giving electrons and holes the same relaxation time. r²SCAN usually makes a gap too narrow. HSE06 gives these bands a gap of 2.53 eV.", "The bands have a gap of 1.44 eV, against a gap of 1.68 eV without spin–orbit coupling.", "Within 0.3 eV of their top, the valence bands have maxima at M (one valley) and at R (one valley, 0.12 eV lower). Valleys with a barrier of under 15 meV between them count as one.", "The undoped values hang on the gap, and the coefficient above all on the assumption that electrons and holes have the same relaxation time. At 900 K they hold only for a perfect crystal, since a real one's defects can outnumber so few carriers. At 300 and 600 K the gap is too wide for the sums to give them.", "The highest power factor is sought among the dopings of 10¹⁷ to 10²¹ per cm³ that give the coefficient the carriers' own sign, and leave the Fermi level within 0.5 eV of the gap. At 300 and 900 K it is still rising at one of those limits."]}, "run_times": {"this_property": ["r²SCAN single point, 2 runs (7 atoms): 7 s (48 k-points) and 10 s (160 k-points) on 4 vCPUs (AMD EPYC).", "r²SCAN single point with band energies, 2 runs (7 atoms, 48 k-points): 9 s (bands at 14 k-points) and 11 s (bands at 46 k-points) on 4 vCPUs (AMD EPYC).", "r²SCAN+SOC single point with band energies, 3 runs (7 atoms, 48 k-points): from 9 s (bands at 27 k-points) to 26 s (bands at 77 k-points) on 16 vCPUs (Intel Xeon), summing to 46 s.", "BoltzTraP2, band interpolation and Boltzmann transport (7 atoms, 5 bands, 107 irreducible k-points): 4 s on 4 vCPUs (AMD EPYC).", "BoltzTraP2, band interpolation and search for valleys (7 atoms, 5 bands, 107 irreducible k-points): 2 s on 4 vCPUs (AMD EPYC).", "Together these used 15 vCPU-minutes."]}}